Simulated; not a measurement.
{"material": "amorphous Ge₄₄Se₅₆", "family": "selector and phase-change alloys", "design": {"base": "Ge", "second": "Se", "second_percent": 56, "third": null, "third_percent": 0, "fourth": null, "fourth_percent": 0}, "nominal_atomic_percent": {"Ge": 44.0, "Se": 56.0}, "method": "One cell of this glass, which learned potentials quenched from the melt and DFT then relaxed. One cell's values scatter about the glass's. The melts were cooled under a load, which was chosen to bring six trial glasses near their measured densities. So fast a quench leaves more disorder than a real glass has, and the composition may really crystallise or unmix. VASP then calculated the cells in r²SCAN+rVV10 at one k-point, without spin. A cell counts as relaxed if no force is over 0.15 eV/Å. A learned potential proposes how the ions follow a strain or a field, and directions in which it slides are pinned. That can leave one cell's modulus a fifth too high. The moduli are Voigt's averages, an upper bound. Neighbours are counted within 0.4 Å of the sum of their covalent radii but not across four-membered rings, and their means are over the atoms. The mean bond length averages each kind of bond's median. The formation energy is from the elements' crystals and molecules, whose runs had their own cutoff and k-meshes, with no correction. The electrons' responses are plain r²SCAN's. The spectrum is of independent electrons on a finer mesh, with the empty bands raised by HSE06's shift. Tauc's line is fitted where α is 100,000 to 400,000 per cm. The index is at 1550 nm, from that spectrum alone. The index leaves out the defects' absorption, below the Tauc gap or under 0.25 eV in r²SCAN. A nearly gapless cell's index can be a fifth from the others'.", "check_against_measurements": {"summary": "Against measurements on chalcogenide films and glasses, this method's mean error, and its root-mean-square error in a change, were: density 3% low and 4% (32 cases, and 1 with no value); Young's modulus 14% low and 20% (32 cases); index 7% high and 11% (18 cases); dielectric constant κ 4% high and 24% (8 cases, and 2 with no value); Tauc gap 22% low and 29% (27 cases). Over amorphous materials of all sorts, they were 1% high and 2% for 50 bond lengths, and 1% high and 13% for 53 coordination numbers. Between like materials the Tauc gap did no better than predicting no change. There were too few cases to judge dielectric constant κ. No formation energy or thermal conductivity was compared.", "properties": {"density": {"bar": "met", "least_change_taken_as_resolved": "10%"}, "Young's modulus": {"bar": "missed, with an error in a change of 20%, against a bar of 13% and 44% for predicting no change", "least_change_taken_as_resolved": "22%"}, "refractive index": {"bar": "missed, with an error in a change of 11%, against a bar of 3.5% and 22% for predicting no change", "least_change_taken_as_resolved": "13%"}, "mean bond length": {"bar": "missed, with an error in a change of 2.7% among films, against a bar of 2% and 22% for predicting no change", "least_change_taken_as_resolved": "4%"}, "mean coordination number": {"bar": "missed, with an error in a change of 13% (15% among films), against a bar of 10% and 69% for predicting no change", "least_change_taken_as_resolved": "17%"}}, "failed": {"Tauc gap, between like materials": "an error in a change of 29%, against a bar of 9% and 24% for predicting no change"}}, "atoms_in_the_cell": {"Ge": 44, "Se": 56}, "density_g_per_cm3": 4.662, "youngs_modulus_gpa": 19.941, "mean_coordination": 2.86, "mean_bond_length_angstrom": 2.481, "formation_energy_ev_per_atom": -0.155, "static_dielectric_constant": 17.683, "refractive_index": 3.098, "tauc_gap_ev": 1.082, "bulk_modulus_gpa": 20.009, "shear_modulus_gpa": 7.475, "electronic_dielectric_constant": 9.012, "hse06_gap_between_levels_at_gamma_ev": 1.289, "failures": [], "structure_from_the_learned_potential": {"cubic_cell_side_angstrom": 13.879, "positions_angstrom": {"Ge": [[13.725, 7.923, 10.842], [2.341, 1.151, 8.752], [3.181, 7.257, 8.647], [7.994, 4.431, 3.779], [8.666, 2.303, 0.581], [12.556, 9.635, 0.105], [10.052, 0.718, 4.003], [13.456, 1.483, 12.055], [8.49, 6.482, 2.12], [1.711, 4.167, 2.71], [11.925, 4.974, 4.928], [12.07, 3.979, 13.35], [5.304, 12.691, 0.876], [4.911, 5.093, 2.454], [0.736, 9.609, 3.161], [2.456, 7.904, 5.085], [12.992, 13.165, 9.255], [2.288, 5.459, 10.342], [6.862, 12.902, 12.85], [8.604, 5.774, 10.269], [4.38, 4.321, 11.839], [10.832, 6.967, 8.172], [3.283, 10.34, 5.068], [5.415, 9.187, 2.249], [10.75, 10.626, 1.73], [9.705, 10.874, 6.672], [12.214, 4.863, 2.358], [7.504, 6.726, 12.288], [1.835, 10.808, 8.416], [9.368, 13.658, 1.014], [5.158, 0.387, 10.57], [0.045, 1.902, 4.983], [11.045, 8.393, 4.425], [3.406, 1.381, 3.588], [5.063, 3.131, 8.22], [11.011, 1.409, 7.329], [5.099, 2.312, 13.635], [8.312, 3.218, 7.217], [8.608, 9.181, 9.447], [1.454, 7.493, 0.208], [5.604, 9.227, 7.421], [13.862, 12.034, 11.254], [6.094, 12.828, 3.204], [11.762, 4.932, 11.016]], "Se": [[10.864, 7.222, 2.326], [10.715, 13.309, 8.863], [2.173, 11.294, 10.695], [4.251, 6.916, 6.502], [11.582, 12.968, 1.537], [12.906, 7.269, 13.336], [9.544, 4.952, 5.764], [13.685, 5.539, 9.55], [6.124, 4.189, 10.072], [0.588, 3.394, 12.919], [3.152, 1.428, 11.103], [4.451, 10.491, 0.5], [6.459, 2.263, 1.745], [0.976, 10.099, 0.66], [7.967, 9.078, 11.772], [12.548, 7.192, 5.805], [12.203, 10.417, 3.824], [8.935, 8.874, 5.278], [0.105, 12.076, 7.393], [12.175, 10.487, 11.756], [3.879, 11.361, 7.209], [1.19, 8.585, 7.958], [8.088, 7.087, 8.291], [8.988, 5.603, 13.787], [13.725, 1.593, 9.585], [2.196, 7.741, 11.666], [5.387, 0.438, 4.824], [2.743, 3.555, 8.104], [7.672, 10.995, 8.29], [5.672, 10.583, 4.24], [3.788, 7.537, 2.812], [6.12, 3.842, 6.246], [5.561, 11.985, 11.082], [2.039, 0.874, 5.601], [9.813, 3.111, 2.675], [5.283, 6.414, 12.954], [8.791, 0.95, 6.178], [9.055, 12.157, 13.014], [9.915, 3.846, 9.804], [11.183, 1.776, 12.554], [10.863, 9.504, 8.573], [12.262, 0.236, 5.396], [5.582, 0.767, 8.287], [6.928, 1.294, 11.993], [1.826, 11.703, 3.859], [10.68, 7.079, 10.87], [3.155, 4.346, 0.837], [3.474, 4.004, 4.31], [3.662, 0.342, 0.264], [0.469, 13.428, 13.069], [13.511, 3.823, 6.313], [7.558, 8.637, 1.419], [0.108, 2.361, 2.62], [0.472, 6.122, 2.922], [4.809, 8.674, 9.659], [8.425, 12.458, 3.068]]}}, "structure_relaxed_by_dft": {"cubic_cell_side_angstrom": 13.948, "positions_angstrom": {"Ge": [[13.866, 8.022, 10.954], [2.431, 1.103, 8.747], [3.234, 7.243, 8.735], [8.054, 4.307, 3.809], [8.776, 2.375, 0.526], [12.548, 9.615, 0.139], [10.212, 0.689, 3.954], [13.602, 1.449, 12.004], [8.462, 6.458, 2.188], [1.685, 4.339, 2.749], [11.965, 5.078, 4.991], [12.173, 3.944, 13.384], [5.303, 12.713, 0.85], [4.899, 5.19, 2.556], [0.65, 9.609, 3.343], [2.535, 7.83, 5.186], [13.071, 13.179, 9.234], [2.227, 5.438, 10.419], [6.857, 12.907, 12.897], [8.661, 5.878, 10.381], [4.386, 4.295, 11.899], [10.872, 7.035, 8.278], [3.289, 10.332, 5.063], [5.446, 9.229, 2.257], [10.71, 10.66, 1.722], [9.771, 10.968, 6.778], [12.23, 4.962, 2.403], [7.547, 6.766, 12.413], [1.811, 10.768, 8.367], [9.512, 13.766, 0.893], [5.217, 0.406, 10.595], [0.064, 2.035, 5.053], [11.031, 8.488, 4.501], [3.419, 1.555, 3.577], [5.085, 3.18, 8.25], [11.025, 1.432, 7.351], [5.155, 2.294, 13.73], [8.367, 3.129, 7.222], [8.637, 9.276, 9.511], [1.43, 7.431, 0.298], [5.63, 9.25, 7.505], [13.887, 12.022, 11.249], [6.129, 12.895, 3.15], [11.831, 4.998, 11.086]], "Se": [[10.83, 7.266, 2.435], [10.784, 13.364, 8.869], [2.083, 11.134, 10.679], [4.458, 7.031, 6.599], [11.691, 12.923, 1.391], [12.966, 7.259, 13.376], [9.556, 4.946, 5.764], [13.67, 5.696, 9.573], [6.091, 4.313, 10.101], [0.636, 3.381, 12.871], [3.223, 1.499, 11.103], [4.486, 10.497, 0.476], [6.609, 2.218, 1.73], [0.891, 10.021, 0.827], [7.969, 9.126, 11.831], [12.568, 7.308, 5.878], [12.175, 10.507, 3.826], [8.942, 8.924, 5.413], [0.134, 12.121, 7.357], [12.12, 10.616, 11.901], [3.875, 11.362, 7.232], [1.267, 8.534, 7.812], [8.121, 7.165, 8.37], [9.104, 5.695, 13.894], [13.864, 1.537, 9.525], [2.239, 7.648, 11.754], [5.246, 0.305, 4.802], [2.758, 3.534, 8.08], [7.802, 11.162, 8.401], [5.679, 10.63, 4.235], [3.825, 7.595, 2.809], [6.161, 3.842, 6.264], [5.533, 12.046, 11.106], [2.056, 0.924, 5.54], [9.911, 3.079, 2.677], [5.386, 6.31, 13.149], [8.855, 0.896, 6.069], [9.052, 12.158, 13.076], [9.933, 3.925, 9.913], [11.328, 1.731, 12.474], [10.913, 9.587, 8.68], [12.417, 0.315, 5.499], [5.703, 0.834, 8.328], [6.962, 1.25, 12.067], [1.823, 11.721, 3.872], [10.724, 7.162, 10.99], [3.169, 4.385, 0.904], [3.369, 4.246, 4.428], [3.669, 0.355, 0.355], [0.614, 13.475, 12.972], [13.565, 3.935, 6.405], [7.568, 8.631, 1.439], [0.076, 2.517, 2.679], [0.414, 6.312, 2.847], [4.822, 8.7, 9.763], [8.498, 12.687, 3.033]]}}, "run_times": ["melt and quench on a learned NEP in LAMMPS, and an anneal on PET-MAD-S 1.6, 6 runs (100 atoms): 723 to 1,231 s each on 4 vCPUs (AMD EPYC, Intel Xeon).", "r²SCAN+rVV10 relaxation in VASP, 6 runs (100 atoms): 414 to 1,139 s each on 16 vCPUs (AMD EPYC, Intel Xeon).", "r²SCAN response to a field in VASP, 4 runs (100 atoms): 1,394 to 2,604 s each on 16 vCPUs (AMD EPYC, Intel Xeon).", "r²SCAN+rVV10 force constants in VASP, 4 runs (100 atoms): 352 to 466 s each on 16 vCPUs (Intel Xeon).", "r²SCAN+rVV10 elastic constants in VASP, 6 runs (100 atoms): 584 to 890 s each on 16 vCPUs (AMD EPYC, Intel Xeon).", "HSE06 levels in VASP, 4 runs (100 atoms): 144 to 190 s each on 16 vCPUs (AMD EPYC, Intel Xeon).", "r²SCAN optical spectrum in VASP, 4 runs (100 atoms): 378 to 600 s each on 16 vCPUs (AMD EPYC, Intel Xeon)."]}